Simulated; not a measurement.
{"formula": "Sr5Ca3Mn3Ti5O24", "space_group": "P1", "property": "orbital make-up of the electronic states", "method": {"name": "r²SCAN+U (U = 1.7 eV on Mn and 1.4 eV on Ti), with Löwdin's projections of the states", "program": "our DFT code", "known_error": "In our tests on eleven compounds of Cr to Ni, VASP's U, which acts on other orbitals than our DFT code's, gave the d states 1 to 9 points more of the valence edge, in one made the lowest empty state another band's, and moved the d states' centre up by up to 0.4 eV and the anion's p down by up to 0.6 in the five where those were compared, while another choice of orbitals often changes a share by 10 to 60% of itself."}, "notes": ["Our DFT code projects the states on free atoms' orbitals, made orthogonal by Löwdin's method, and our own script averages over energy, so counts and shares are approximate.", "A shell's centre is the mean energy of the middle 80% of its filled states, over all its element's atoms, and its marks are the means around their 10% and 90% points. Its count includes its share of the bonds, so a formally empty shell has one too.", "What a shell has below the lowest energy that is counted, as in the 2s bands of N, O and F, is left out, so its count can be short.", "Energies are from the valence-band top, and states are counted down to −12 eV. A shell may have gaps between its marks, so its centre is a mean and needn't be a level. Weight in a distant band can pull a mark far out, and the centre too.", "The U lowers the filled states of the shell that it acts on and raises the empty ones, so these figures depend on its size.", "The shares of the highest filled and the lowest empty state are means over any states that are degenerate with them. Those within 0.3 eV can differ, since a flatter band nearby can outweigh that state.", "The rest of the states lies in shells that aren't named, such as most elements' outer s, or in no orbital, as between the atoms. Most metals' empty p shells aren't projected on, so their neighbours' counts and shares take in part of that weight.", "The empty d shells of Sr and Ca are projected on for the shares, and not for the counts.", "The d shells of Sr and Ca are wide enough to take in part of the neighbours' states, so their weight in the filled states can be too high.", "The remaining notes are on the crystal's structure and ground state.", "In our tests on oxides, the gap in r²SCAN with a U missed measured ones by 0.5 eV on average, and was about as often too wide as too narrow.", "r²SCAN+U can choose the wrong magnetic order, or give one to a crystal that really has none."], "caution": "The crystal's structure or ground state is in some doubt; see the notes after the results.", "values": {"filled_shells": {"Mn 3d": {"electrons_per_atom": 4.8, "centre_eV": -4.12, "lower_mark_eV": -5.3, "upper_mark_eV": -1.1}, "Ti 3d": {"electrons_per_atom": 1.9, "centre_eV": -3.24, "lower_mark_eV": -4.4, "upper_mark_eV": -1.5}, "O 2p": {"electrons_per_atom": 5.1, "centre_eV": -2.23, "lower_mark_eV": -4.4, "upper_mark_eV": -0.5}}, "shares_within_0.3_eV_of_the_valence_band_top_percent": {"O 2p": 96, "Sr 4d": 1, "Ca 3d": 1, "Mn 3d": 1, "the rest": 1}, "shares_within_0.3_eV_of_the_conduction_band_bottom_percent": {"Mn 3d": 71, "O 2p": 17, "Ti 3d": 3, "the rest": 9}, "shares_of_the_highest_filled_state_percent": {"O 2p": 96, "Sr 4d": 1, "Ti 3d": 1, "Ca 3d": 1, "Mn 3d": 1, "the rest": 1}, "shares_of_the_lowest_empty_state_percent": {"Mn 3d": 76, "O 2p": 13, "Ti 3d": 1, "the rest": 10}, "other_spins_edge_below_the_valence_band_top_eV": 0.03, "other_spins_edge_above_the_conduction_band_bottom_eV": 0.01, "top_and_bottom_have_opposite_spins": false}, "structure": {"cell": {"a": 7.692, "b": 7.676, "c": 7.668, "alpha": 90, "beta": 90.01, "gamma": 89.88}, "sites": [["Sr", "1a", 0, 0, 0], ["Sr", "1a", 0.0058, -0.0099, 0.5029], ["Sr", "1a", 0.4952, -0.0131, 0.5029], ["Sr", "1a", 0.5009, 0.4938, 0.5028], ["Sr", "1a", 0.4882, 0.9961, 0.9996], ["Ca", "1a", 0.012, 0.4871, 0.5055], ["Ca", "1a", 0.0028, 0.5065, 1.0005], ["Ca", "1a", 0.4798, 0.5041, 0.9998], ["Mn", "1a", 0.2478, 0.2485, 0.7524], ["Mn", "1a", 0.2468, 0.7429, 0.7525], ["Mn", "1a", 0.2465, 0.7434, 0.2505], ["Ti", "1a", 0.2469, 0.2487, 0.2504], ["Ti", "1a", 0.7496, 0.249, 0.251], ["Ti", "1a", 0.7503, 0.2492, 0.7525], ["Ti", "1a", 0.7506, 0.7415, 0.251], ["Ti", "1a", 0.7505, 0.7418, 0.7524], ["O", "1a", 0.2242, 0.496, 0.7705], ["O", "1a", 0.2284, 0.7249, 0.5024], ["O", "1a", 0.2705, 0.2612, 0.5059], ["O", "1a", 0.223, 0.5002, 0.2363], ["O", "1a", 0.224, 0.2382, 0.9975], ["O", "1a", 0.2629, -0.0052, 0.7401], ["O", "1a", 0.2633, 0.7513, 0.0014], ["O", "1a", 0.2652, 0.9915, 0.262], ["O", "1a", 0.4945, 0.2691, 0.7809], ["O", "1a", 0.4924, 0.7236, 0.2599], ["O", "1a", 0.4919, 0.7271, 0.7436], ["O", "1a", 0.4983, 0.2728, 0.2235], ["O", "1a", 0.7341, -0.0044, 0.2188], ["O", "1a", 0.7378, -0.0045, 0.7841], ["O", "1a", 0.7806, 0.285, 0.001], ["O", "1a", 0.7358, 0.6989, 0.0014], ["O", "1a", 0.7232, 0.2155, 0.5023], ["O", "1a", 0.7753, 0.4963, 0.2938], ["O", "1a", 0.7704, 0.496, 0.7106], ["O", "1a", 0.7547, 0.7775, 0.5021], ["O", "1a", 1.001, 0.2303, 0.2767], ["O", "1a", 1.0047, 0.2346, 0.7247], ["O", "1a", 1.0024, 0.7567, 0.7687], ["O", "1a", 1.0022, 0.7621, 0.2342]], "relaxed_in": "r²SCAN+U (U = 1.7 eV on Mn and 1.4 eV on Ti)", "starting_structure": "a calculated one from the Materials Project"}, "ground_state": {"method": "r²SCAN+U", "program": "our DFT code", "energy_above_hull_meV_per_atom": 21, "magnetic_order": "ferrimagnetic", "kind_of_order_is_decided_in_this_method": false}, "notes_on_the_results": {"notes": ["The remaining notes are on the crystal's structure and ground state.", "The crystal's relaxation moved far from the starting structure.", "The magnetic order is undecided, since the lowest states are too close to rank with confidence."]}, "run_times": {"this_property": ["Our DFT code, r²SCAN+U single point with density of states, 2 runs (40 atoms, 4×4×4 k-mesh, 8×8×8 k-mesh for the density of states, spin-polarised): 17 to 18 min each on 16 vCPUs (AMD EPYC).", "Of these, the runs added for the analysis of the shells (methods run: r²SCAN+U) used 4.4 vCPU-hours.", "Of these, the runs added for the analysis of the band edges (methods run: r²SCAN+U) used 4.9 vCPU-hours.", "A calculation may also rest on runs that weren't added for it."]}}